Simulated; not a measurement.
{"title": "A matched pair for the selective deposition of Mo: MoO₂Br₂, with no inhibitor, on Mo(110) and on Ta₂O₅", "precursor": "MoO₂Br₂ [dibromodioxomolybdenum]", "co-reactant": "H₂ [hydrogen]", "series": ["Selective deposition: each precursor, with no inhibitor, on two surfaces. The first is bare Mo(110), and the second is amorphous Ta₂O₅ with 4.7 OH per nm²", "Selective deposition: MoO₂Br₂ [dibromodioxomolybdenum], with no inhibitor, on two surfaces. The first is bare Mo(110), and the second is each member in turn"], "method": "Plane-wave PAW DFT, on periodic slabs. Learned potentials quenched any glass and proposed the poses and paths, and r²SCAN+rVV10 refined the lowest, so it gives the structures, bond lengths and charges. The other functionals' energies are single points on those structures, with hybrids only where the slab has a gap. A lower pose or path may exist, and only a few sorts of first reaction were searched.", "known_errors": "Such calculations failed our test of whether they predict a measured selectivity. A kinetic rule, which we fixed beforehand, turned their energies into a call of growth on one surface, on the other, or with no selectivity. It was right for 22 of 50 published cases (44%), where always saying “no selectivity” is right for 25. Of the 25 selective cases it got 6 and had 3 backwards, and it called 9 of the other 25 selective. Where all the functionals agreed it was right for 19 of 38. On 24 further cases it got 11, as does that same guess. This tests the slabs, the energies and that rule together, and says nothing of any one energy's accuracy. The simpler comparisons of rates that are given here weren't tested themselves, and neither they nor the methods' agreement should be read as a forecast of whether or where a film grows. Each surface is one small, ideal patch, which is taken to stay as it is. A rate is that of the most reactive site that was found, however scarce, so a face with few such sites can seem as reactive as one with many. Steps, grain boundaries, dirt, later reactions, the precursor's decomposition in the gas and the growth of nuclei are left out, so a ratio of first steps' rates isn't a film's selectivity. This method's transition states missed our check against measurements: r²SCAN+rVV10 put 18 of 19, mostly of small molecules on silicon and metals, lower against the gas than experiments do, and was off by 0.38 eV on average (76% of their mean size, or 3.7 decades in a rate at 250 °C), and rev-vdW-DF2 by 0.30 eV (59%). A second check judged r²SCAN+rVV10's mean errors by pass marks that we fixed beforehand. Its measurements are mostly of small molecules, and its desorptions mostly of weakly bound ones, near 200 K. The 55 free-energy barriers to desorption from metals were 22% off, mostly too high, which passes, but is no better than guessing one value for all (rev-vdW-DF2 was 30% off, mostly too low, and misses). Without Au and Ag r²SCAN+rVV10's error is 32%, which would miss. The 31 on bare oxides and graphite were 18% off, which passes (rev-vdW-DF2 was 29% off, and misses). The 20 prefactors of desorption were 1.5 decades off, mostly too high, which only just passes, but is no better than guessing one value for all. The 16 free-energy barriers to a first reaction on metals were 26% off, mostly too low, which misses (rev-vdW-DF2 was 26% off, mostly too low, and misses). The 14 free-energy barriers to a layer's decomposition on metals were 51% off, mostly too high, which misses, and is no better than guessing one value for all (rev-vdW-DF2 was 50% off, and misses). The worst was four times too high, in a perfect layer that left its fragments no free site, and 3 more layers gave no value. The 10 chances that a precursor reacts at a collision were 4.2 decades off, too high in 8, which misses, and is no better than guessing one value for all (rev-vdW-DF2 was 4.0 decades off, too high in 8, and misses). About half of those references are our estimates from the dose that saturates a face, whereas the calculation is for its best site. The 12 chances that H₂ or CH₄ reacts at a collision with a metal were 1.6 decades off, too high in 12, which passes (rev-vdW-DF2 was 1.0 decades off, too high in 10, and passes). The 43 full layers' densities were 27% off, which misses. On metals the outcome was right for 42 of 43 molecules that react on heating, and 18 of 27 that leave whole, which misses. Another 5 of its slowest cases hadn't ended. No rate was checked for a precursor of Mo, Ru or Hf, on a native oxide, or for any precursor on a layer. The Ta₂O₅ slab isn't in its lowest form. The values here count from the slab as it was prepared, unless they say otherwise.", "definitions": "Energies are electronic ones, in eV, with no zero-point term. A binding energy, a top and a reaction energy count from the surface and the molecule apart, and are negative where they lie lower. A reaction's top is its highest saddle, or what stands in for one, and its products may lie higher still. Its barrier is that top above the whole molecule's bound state, as it's given. No barrier was searched between that state and the gas or a path's start, so the desorption barrier is taken as the binding's size. A reaction's values are those of the site where its path was followed, and its product may lie lower at another. A table of the fastest reaction's rates takes each method's own fastest at each temperature. Where an earlier saddle is given, though, it does lie between the gas and the bound state, and the top is the highest after it. A star marks what is bound to the surface, and ·H a molecule or ligand that has taken up a hydrogen.", "rates": {"about": "Rates are by transition-state theory, from each named method's energies on r²SCAN+rVV10's structures, with a value for each temperature. The spread is the range of the methods' logarithms. rev-vdW-DF2 and optB88-vdW are close kin, so their agreement shows little. Gases are ideal, with their translation, rigid rotation, symmetry number and spin. Calculated vibrations are r²SCAN+rVV10's harmonic ones, of the whole molecule and of the surface's light atoms that it engages. A small imaginary one counts as real, and any under 50 cm⁻¹ is raised to that. Estimated vibrations come from a rule of ours, which turns a gas's rigid motions into soft vibrations and is fitted to calculated ones, so their prefactors are only typical ones. On 919 calculated states, most of them outside that fit, it misses the free energy's thermal part by 12% on average (about 13-fold in a rate at 280 °C), and by far more with bulky ligands, so it's shifted to match a like calculated state where there is one. Where H₂ meets a precursor's fragment, the estimate for a top or an added product is instead the median of the like calculated ones, which misses those by 7% on average. Every site is taken to cover 0.2 nm², to match the calculated one, to ignore its neighbours and to trap each molecule that strikes it while it's empty. Desorption follows from that by detailed balance. Where an earlier saddle lies between the gas and the bound molecule, desorption has to cross that too. “At once” marks a constant over kT/h, about 10¹³ s⁻¹, where this theory fails and no spread is given. A reaction's rate is how fast an unreacted site is converted for good, if that were its only reaction. A product can fall back until its by-product leaves, or until a further step uses it up, which is assumed to take a second. Only the time that a site spends unreacted is counted, so a rate can exceed that step's. A reaction with no barrier, whose product lies below the bound molecule, is taken straight from the gas, with no wait as that molecule, so its rate is an upper limit. An H atom that splits off an arriving molecule on a metal is assumed not to return. The rate includes the wait for a molecule, so it can't exceed the collisions, and methods that all reach that limit may still differ on the barrier. Tunnelling, other conformers and a weakly bound molecule's free gliding are left out, so the spread isn't the whole error. These are single steps on an ideal face, and not rates of growth.", "celsius": [250, 400, 550], "pressures_Pa": {"precursor": 10, "co-reactant": 100}}, "surfaces": {"Mo(110)": {"is": "bare Mo(110)", "work_function_eV": {"r²SCAN+rVV10": 4.74}}, "Ta₂O₅": {"is": "amorphous Ta₂O₅ with 4.7 OH per nm²", "note": "This is one patch of 1.3 nm² of one glass, whose sites differ from each other and from other patches'.", "slab's_band_edges_from_the_vacuum_eV": {"r²SCAN+rVV10": {"highest_filled": -6.63, "lowest_empty": -2.87}, "HSE06-D3(BJ)": {"highest_filled": -7.41, "lowest_empty": -2.54}}}}, "precursor_on_the_clean_surfaces": {"Mo(110)": {"cell": "1.12 nm², 64 atoms before the gas, 3×3 k-points and 540 eV", "doubts": ["Some of these results are doubtful; see the notes after them."], "whole_molecule": {"held_by": "4 bonds between its Mo and the face's Mo, 5 bonds between its O and the face's Mo and 5 bonds between its Br and the face's Mo", "shortest_distances_Å": {"its Mo to the face's Mo": 2.29, "its O to the face's Mo": 2.05, "its Br to the face's Mo": 2.72}, "its_most_stretched_bond": "Mo–O, by 23%", "bader_charge_of_the_bound_molecule_e": -2.35, "binding_energy_eV": {"r²SCAN+rVV10": -5.66, "rev-vdW-DF2": -5.09, "optB88-vdW": -5.04, "spread": "0.62 eV (11%)"}, "vibrations": "calculated"}, "fastest_reaction_by_r²SCAN+rVV10_at_400_C": {"equation": "MoO₂Br₂ → MoBr* + O* + O* + Br*, in which further bonds part too", "doubts": ["Some of these results are doubtful; see the notes after them."], "sort": "scission of its Mo–Br bond", "bader_charge_of_the_gas's_atoms_at_its_end_e": -2.98, "vibrations": "calculated", "notes_on_the_results": {"doubts": ["No barrier was found on the path to its product, so its rate is an upper limit.", "Bonds other than its own changed too, and the energies include that.", "Its reaction energy is that of a lower form of the product, to which no way was calculated."]}}, "log10_rate_of_the_fastest_reaction_per_site_per_second": {"r²SCAN+rVV10": [4.1, 4.1, 4.0], "rev-vdW-DF2": [4.1, 4.1, 4.0], "optB88-vdW": [4.1, 4.1, 4.0], "spread": [0.0, 0.0, 0.0]}, "other_reactions": [{"equation": "MoO₂Br₂ → MoOBr₂* + O*", "doubts": ["Some of these results are doubtful; see the notes after them."], "notes_on_the_results": {"doubts": ["At 400 °C its product mostly falls back.", "Its saddle is DFT's version of a proposed path's top, and wasn't joined to the reactants and the product, so a higher one may lie on the way."]}}], "notes_on_the_results": {"doubts": ["The bound molecule has a bond far longer than in the gas (Mo–O, by 23%), so it's only loosely called whole."]}}}, "co_reactant_on_the_clean_surface": {"Mo(110)": {"cell": "1.12 nm², 64 atoms before the gas, 3×3 k-points and 510 eV", "whole_molecule": {"held_by": "2 bonds between its H and the face's Mo", "shortest_distances_Å": {"its H to the face's Mo": 1.88}, "its_most_stretched_bond": "H–H, by 17%", "bader_charge_of_the_bound_molecule_e": -0.17, "binding_energy_eV": {"r²SCAN+rVV10": -0.5, "rev-vdW-DF2": -0.4, "optB88-vdW": -0.35, "spread": "0.15 eV (30%)"}, "vibrations": "calculated", "desorption": {"log10_prefactor_per_second_at_400_C": 14.4, "log10_rate_constant_per_second": {"r²SCAN+rVV10": [10.2, 11.2, 11.7], "rev-vdW-DF2": [11.1, 11.9, 12.3], "optB88-vdW": [11.6, 12.3, 12.6], "spread": [1.4, 1.1, 0.9]}}}, "fastest_reaction_by_r²SCAN+rVV10_at_400_C": {"equation": "H₂ → H* + H*", "doubts": ["Some of these results are doubtful; see the notes after them."], "sort": "scission of its H–H bond", "lengths_at_its_top_Å": {"H–H, parting": 1.06}, "bader_charge_of_the_gas's_atoms_at_its_end_e": -0.98, "barrier_eV": {"r²SCAN+rVV10": 0.05, "rev-vdW-DF2": 0.07, "optB88-vdW": 0.08, "spread": "0.03 eV"}, "top_eV": {"r²SCAN+rVV10": -0.45, "rev-vdW-DF2": -0.34, "optB88-vdW": -0.27, "spread": "0.18 eV (40%)"}, "reaction_energy_eV": {"r²SCAN+rVV10": -1.62, "rev-vdW-DF2": -1.41, "optB88-vdW": -1.33, "spread": "0.29 eV (18%)"}, "vibrations": "calculated", "log10_prefactor_per_second_at_400_C": 13.0, "notes_on_the_results": {"doubts": ["By r²SCAN+rVV10 at 400 °C its H could return within a second, so its rate holds only if that H is carried off."]}}, "log10_rate_of_the_fastest_reaction_per_site_per_second": {"r²SCAN+rVV10": [6.2, 6.2, 6.1], "rev-vdW-DF2": [6.2, 6.1, 6.0], "optB88-vdW": [6.2, 6.0, 5.9], "spread": [0.0, 0.2, 0.2]}}}, "co_reactant_on_what_the_precursor_leaves_at_250_C": {"Ta₂O₅": {"the_fragment": "It's the product of O–H* + MoO₂Br₂ → O–MoO₂Br* + HBr. The fragment is taken as given. By r²SCAN+rVV10 at 250 °C and 10 Pa it forms at 10^4.1 s⁻¹ for each site. That first reaction has doubts of its own. An atom that is called the face's may be the fragment's.", "cell": "1.27 nm², 105 atoms before the gas, 1×1 k-points and 540 eV", "whole_molecule": {"held_by": "no bond or hydrogen bond, going by distances", "shortest_distances_Å": {"its H to the face's Ta": 3.49}, "bader_charge_of_the_bound_molecule_e": 0.0, "binding_energy_eV": {"r²SCAN+rVV10": -0.1, "rev-vdW-DF2": -0.1, "optB88-vdW": -0.14, "HSE06-D3(BJ)": -0.13, "ωB97M-V": -0.12, "spread": "0.04 eV (40%)"}, "vibrations": "calculated", "desorption": {"log10_prefactor_per_second_at_400_C": 12.2, "log10_rate_constant_per_second": {"r²SCAN+rVV10": [12.3, 12.3, 12.3], "rev-vdW-DF2": [12.4, 12.3, 12.3], "optB88-vdW": [12.0, 12.0, 12.1], "HSE06-D3(BJ)": [12.0, 12.1, 12.1], "ωB97M-V": [12.1, 12.2, 12.1], "spread": [0.4, 0.3, 0.2]}}}, "fastest_reaction_by_r²SCAN+rVV10_at_400_C": {"equation": "MoO₂Br* + H₂ → MoHO₂* + HBr", "sort": "transfer of its hydrogen to the fragment's Br", "lengths_at_its_top_Å": {"H–H, parting": 1.0, "H–Br, forming": 1.72, "Mo–H, forming": 1.85}, "top_eV": {"r²SCAN+rVV10": 1.43, "rev-vdW-DF2": 1.45, "optB88-vdW": 1.46, "HSE06-D3(BJ)": 1.44, "ωB97M-V": 1.6, "spread": "0.17 eV (12%)"}, "reaction_energy_with_the_by_product_in_the_gas_eV": {"r²SCAN+rVV10": 1.55, "rev-vdW-DF2": 1.46, "optB88-vdW": 1.55, "HSE06-D3(BJ)": 1.46, "ωB97M-V": 1.3, "spread": "0.25 eV (16%)"}, "desorption_barrier_of_the_by_product_eV": {"r²SCAN+rVV10": 0.36, "rev-vdW-DF2": 0.29, "optB88-vdW": 0.38, "HSE06-D3(BJ)": 0.43, "ωB97M-V": 0.29, "spread": "0.14 eV (39%)"}, "vibrations": "calculated", "log10_prefactor_per_second_at_400_C": 9.8}, "log10_rate_of_the_fastest_reaction_per_site_per_second": {"r²SCAN+rVV10": [-10.4, -7.3, -5.3], "rev-vdW-DF2": [-10.6, -7.4, -5.4], "optB88-vdW": [-10.7, -7.5, -5.5], "HSE06-D3(BJ)": [-10.5, -7.4, -5.4], "ωB97M-V": [-12.0, -8.6, -6.4], "spread": [1.6, 1.3, 1.1]}, "other_reactions": [{"equation": "MoO₂Br* + H₂ → MoHOBr(OH)*", "r²SCAN+rVV10": {"top_eV": 1.5, "reaction_energy_eV": 0.5}, "notes_on_the_results": {"doubts": ["At 400 °C its product mostly falls back."]}}]}}, "comparison": {"about": "These are calculated steps on ideal slabs, and no forecast of whether or where a film grows, even where the methods agree. A rule that we built on such steps called 22 of 50 published cases of selective deposition rightly (44%), where always saying “no selectivity” gets 25. What follows comes from the same states as the rates above. The precursor's uptake is how often an empty site gains it for at least a second. Where the bound molecule stays that long, every collision is assumed to count, less any that a calculated saddle before that state turns back. Otherwise it's the collisions times the chance of its likeliest reaction that leaves its central atom there. It has a range where a product can fall back or carry that atom off, or where the whole molecule, if it ignored its neighbours, would fill most sites but leaves within a second, as the further step that uses that state up takes a second or no time. Where r²SCAN+rVV10 has a by-product leave within that second, its calculated exit is the further step, and gives no range.", "log10_of_the_precursor's_uptake_on_Mo(110)_over_that_on_Ta₂O₅": {"r²SCAN+rVV10": [0.0, 0.0, 0.1], "rev-vdW-DF2": [0.0, 0.4, "0.0 to 1.0"], "optB88-vdW": [0.0, 0.0, 0.2], "spread": [0.0, 0.4, 0.9]}, "at_400_C": "By r²SCAN+rVV10, on Mo(110) the precursor binds by 5.7 eV and stays, and is assumed to be taken up at every collision, which is an upper limit, as any barrier on its way in is left out. On Mo(110) its bound state already has a bond far longer than in the gas, and so is partly reacted. On Ta₂O₅ the precursor is taken up by reacting (O–H* + MoO₂Br₂ → O–MoO₂Br* + HBr), at about 10^4 s⁻¹. Its calculated uptake is within tenfold on the two by all 3 methods. It's over 1 s⁻¹ on both by all 3 methods."}, "run_times": {"about": "Measured hours of all the calculations that this pair draws on, most of which other records share. A card is a GPU.", "programs": ["dft", "dft", "PET-MAD-S 1.6.0", "simple-dftd3 1.7"], "r²SCAN+rVV10": {"core_hours": 529.52, "card_hours": 0.01}, "rev-vdW-DF2": {"core_hours": 33.73}, "optB88-vdW": {"core_hours": 30.2}, "HSE06-D3(BJ)": {"core_hours": 94.72, "card_hours": 0.01}, "ωB97M-V": {"core_hours": 248.11, "card_hours": 0.01}, "searches, and other runs": {"core_hours": 195.6, "card_hours": 0.14}}}